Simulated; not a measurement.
{"material": "Hf0.5Zr0.5O2 with Ce on 25% of the cation sites, stress-free", "series": ["Hf0.5Zr0.5O2 with n Ce on cation sites, in a cell of 32 formula units, stress-free: the number n changes", "Fluorite oxides with 8 Ce on cation sites, in a cell of 32 formula units, stress-free: the host changes", "Hf0.5Zr0.5O2 with 8 X on cation sites, in a cell of 32 formula units, stress-free: the element X changes"], "method": "Plane-wave PAW DFT in our DFT code, with static nuclei, in a neutral periodic cell of 32 formula units, Hf12Zr12Ce8O64. Structures were searched with the learned potential PET-MAD, which also proposed the steps, and relaxed on r²SCAN+rVV10's forces at the k-point (¼, ¼, ¼). Values in r²SCAN, PBEsol and LDA are each relaxed again in that functional, on its own lattice, and HSE06's are single points on the r²SCAN+rVV10 structures. Energies, gaps and charges are taken on four k-points that include Γ, after a search for lower electronic states, which also tries spin in the main method, and in the others if the gap is narrow. A gap is between the last filled and the first empty level there, a defect's included. The smooth cutoff is centred at 570 eV, or 510 eV in HSE06. The cell's edges are free and its angles held. The polar phase's long axis is a, its polar and spacer layers alternate along b, and its polar axis is c. Space groups are those of the pure oxides. The starting state was tested for a plateau by relaxing its atoms further, towards 0.001 eV/Å, and then its cell if they moved, and any fall of over 0.5 meV per formula unit was kept. The reversed states and any minimum on a route weren't tested so. The cations are in one fixed quasi-random arrangement. Coordinations are Hoppe's effective ones, with their weighted bond lengths. The dopants' and vacancies' sites aren't searched again in the reversed state, so it can differ in energy. Uniform reversal is a climbing elastic band on which the rows of anions along c are held in step, as is the ions' net shift along a and b. The atoms are otherwise free. A barrier is its top over the starting state. That top wasn't tested for a second unstable direction, so a lower way may lie beside it. The polarisation is half the charge that a reversal moves along c, by Berry phases. Those phases, and the images' and the reversed state's energies, are at (¼, ¼, ¼). The steepest slope is the field along c at which the band's own path would run downhill throughout. Nothing is relaxed in a field, so it only estimates the intrinsic coercive field. Real films switch by nuclei and moving walls, at lower fields. The free path holds no atoms, and its barrier depends on the cell's size. It was searched with PET-MAD, on which its way between the saddles rests. The other methods have only the saddle that is highest in the main one.", "known_errors": ["The checks against measurements give mean differences, for r²SCAN+rVV10 unless another method is named. Our marks were set beforehand. A value's is in brackets, and changes between compositions or stresses have to be within 50% of their size, with 80% going the right way.", "The polarisation by the tetragonal route, against spontaneous ones inferred from Y-doped HfO2 films: 12% off on 3 values (mark 20%). This met our marks.", "That polarisation, against √3 times the remanent one of (111) HfO2 films with Ce, Y or Zr: 2.1 times as large on 5 values (mark 20%); the changes are 46% off; 2 of 2 go the right way. This missed our marks. A remanent value counts only the part of a film that is polar and switches.", "The steepest slope of a uniform reversal's energy against its polarisation, on the route where it's least, against the coercive fields along c of (111) HfO2 films with Ce, Y or Zr: 7.7 times as large on 5 values (mark 50%). This missed our marks. Films switch by nuclei and moving walls.", "Barriers have no measured values. Other dopants weren't checked, nor the effects of vacancies or strain.", "VASP's r²SCAN+rVV10 differs by 4% on 22 barriers (of 74 meV per formula unit on average).", "In undoped crystals, on 24 barriers (of 106 meV per formula unit on average), the differences from the RPA are 5% for r²SCAN+rVV10, 7% for r²SCAN, 5% for PBEsol, 9% for LDA and 12% for HSE06.", "The free path is searched twice, the second time harder, and the lower sound one is kept. ", "Our DFT code warns that the Berry phases' mesh is coarse, but 2×2×4 k-points changed 15 polarisations by 0.3% at most.", "Another quasi-random arrangement of the dopants changed 48 uniform barriers by 11% on average, and 37 meV per formula unit at most."], "doubts": ["Some of these results are doubtful; see the notes after them."], "starting_state": {"r²SCAN+rVV10": {"a_b_c_A": [5.317, 5.156, 5.178], "volume_per_cation_site_A3": 35.49, "by_element": {"Ce": {"coordination": 6.8, "bond_A": 2.278, "bader_charge_e": 2.41}, "Hf": {"coordination": 6.7, "bond_A": 2.139, "bader_charge_e": 2.73}, "Zr": {"coordination": 6.7, "bond_A": 2.155, "bader_charge_e": 2.69}, "O": {"coordination": 3.3, "bond_A": 2.171, "bader_charge_e": -1.32}}, "mean_anion_shifts_from_fluorite_A": {"tetragonal_along_a": 0.317, "polar_along_c": 0.228, "antipolar_along_c": 0.232}}, "gap_eV": {"r²SCAN+rVV10": 2.22, "HSE06": 3.75}}, "uniform_reversal": {"by the tetragonal structure": {"motion": "The threefold oxygens go back through their fluorite sites, and the same layers end polar.", "barrier_meV_per_formula_unit": {"r²SCAN+rVV10": 14.8, "r²SCAN": 17.5, "LDA": 5.0, "HSE06": 15.8}, "polarisation_uC_per_cm2": {"r²SCAN+rVV10": 39.7, "r²SCAN": 38.4, "PBEsol": 38.9, "LDA": 37.9}, "steepest_slope_as_a_field_there_and_back_MV_per_cm": {"r²SCAN+rVV10": [5.5, 4.1], "r²SCAN": [6.2, 4.5], "PBEsol": [4.4, 4.1], "LDA": [5.6, 6.4]}, "reversed_state's_energy_meV_per_formula_unit": {"r²SCAN+rVV10": -2.3, "r²SCAN": -2.6, "PBEsol": -2.2, "LDA": -2.2}, "r²SCAN+rVV10": {"tetragonal_minimum": "yes", "anions'_mean_travel_against_the_cations_A": 0.454, "effective_charge_of_an_anion_over_that_travel_e": -1.94, "images": {"charge_switched_uC_per_cm2": [0.0, 5.6, 11.5, 18.9, 25.6, 34.2, 43.5, 50.6, 56.3, 60.2, 68.5, 74.4, 79.4], "energy_meV_per_formula_unit": [0.0, 3.4, 10.5, 14.9, 12.1, 4.9, 0.9, 4.1, 7.8, 8.8, 5.1, -0.1, -2.3], "largest_force_left_eV_per_A": 0.03}}, "top": {"r²SCAN+rVV10": {"a_b_c_A": [5.291, 5.162, 5.176], "volume_per_cation_site_A3": 35.34, "by_element": {"Ce": {"coordination": 7.3, "bond_A": 2.297, "bader_charge_e": 2.41}, "Hf": {"coordination": 6.4, "bond_A": 2.135, "bader_charge_e": 2.73}, "Zr": {"coordination": 6.4, "bond_A": 2.148, "bader_charge_e": 2.69}, "O": {"coordination": 3.3, "bond_A": 2.173, "bader_charge_e": -1.32}}, "mean_anion_shifts_from_fluorite_A": {"tetragonal_along_a": 0.269, "polar_along_c": 0.112, "antipolar_along_c": 0.091}}, "gap_eV": {"r²SCAN+rVV10": 2.34, "HSE06": 3.83}}}, "with the layers changing roles": {"motion": "The spacer layers turn polar as the polar ones turn into spacers. Halfway is the Pbcn structure, or the tetragonal one where the antipolar shift vanishes.", "no_band_to_a_reversed_state": "In r²SCAN+rVV10 the reversed state relaxed to a structure nearer to the tetragonal phase. It ended 0.27 Å rms from the pure tetragonal phase, with 0 atoms over 0.7 Å from its sites, and 43% of the way to the polar phase."}, "across the cation planes": {"motion": "The threefold oxygens go on through a plane of cations, by the Pbcm structure. That moves charge the opposite way to the other two routes.", "barrier_meV_per_formula_unit": {"r²SCAN+rVV10": 137.9, "r²SCAN": 150.2, "PBEsol": 144.6, "LDA": 145.8, "HSE06": 169.3}, "polarisation_uC_per_cm2": {"r²SCAN+rVV10": 76.5, "r²SCAN": 77.2, "PBEsol": 78.0, "LDA": 82.1}, "steepest_slope_as_a_field_there_and_back_MV_per_cm": {"r²SCAN+rVV10": [12.9, 13.2], "r²SCAN": [13.7, 14.0], "PBEsol": [13.6, 13.9], "LDA": [13.8, 14.1]}, "reversed_state's_energy_meV_per_formula_unit": {"r²SCAN+rVV10": 2.0, "r²SCAN": 1.8, "PBEsol": 1.9, "LDA": 2.0}, "r²SCAN+rVV10": {"anions'_mean_travel_against_the_cations_A": 0.834, "effective_charge_of_an_anion_over_that_travel_e": -2.03, "images": {"charge_switched_uC_per_cm2": [0.0, 8.2, 17.8, 32.4, 53.1, 76.7, 100.0, 119.1, 134.4, 144.9, 153.0], "energy_meV_per_formula_unit": [0.0, 5.8, 24.6, 64.1, 115.0, 137.7, 117.6, 71.6, 28.7, 7.5, 2.0], "largest_force_left_eV_per_A": 0.07}}, "top": {"r²SCAN+rVV10": {"a_b_c_A": [5.342, 5.106, 5.088], "volume_per_cation_site_A3": 34.69, "by_element": {"Ce": {"coordination": 6.6, "bond_A": 2.282, "bader_charge_e": 2.4}, "Hf": {"coordination": 6.2, "bond_A": 2.119, "bader_charge_e": 2.71}, "Zr": {"coordination": 6.1, "bond_A": 2.132, "bader_charge_e": 2.67}, "O": {"coordination": 3.0, "bond_A": 2.144, "bader_charge_e": -1.31}}, "mean_anion_shifts_from_fluorite_A": {"tetragonal_along_a": 0.372, "polar_along_c": 0.635, "antipolar_along_c": 0.635}}, "gap_eV": {"r²SCAN+rVV10": 2.07, "HSE06": 3.59}}}}, "easiest_uniform_route": {"r²SCAN+rVV10": "by the tetragonal structure", "r²SCAN": "by the tetragonal structure", "LDA": "by the tetragonal structure", "HSE06": "by the tetragonal structure"}, "lowest_free_path_found": {"search": "PET-MAD relaxed 8 paths, towards 2 reversed states. The one that was kept, by its r²SCAN+rVV10 top, began as the route by the tetragonal structure, taken as a moving front. It has 2 high summits in PET-MAD, of which r²SCAN+rVV10 refined 1.", "barrier_meV_per_formula_unit": {"r²SCAN+rVV10": 9.0, "HSE06": 11.6}, "r²SCAN+rVV10": {"barrier_eV_per_cell": 0.29, "barrier_over_the_lowest_uniform_one": 0.61, "rows_of_oxygen_at_the_top": {"under a fifth of the way": 0, "on their way": 8, "over four fifths of the way": 0}}, "top": {"r²SCAN+rVV10": {"a_b_c_A": [5.276, 5.165, 5.176], "volume_per_cation_site_A3": 35.26, "by_element": {"Ce": {"coordination": 7.5, "bond_A": 2.303, "bader_charge_e": 2.41}, "Hf": {"coordination": 6.5, "bond_A": 2.138, "bader_charge_e": 2.73}, "Zr": {"coordination": 6.5, "bond_A": 2.151, "bader_charge_e": 2.69}, "O": {"coordination": 3.3, "bond_A": 2.178, "bader_charge_e": -1.32}}, "mean_anion_shifts_from_fluorite_A": {"tetragonal_along_a": 0.256, "polar_along_c": 0.07, "antipolar_along_c": 0.052}}, "gap_eV": {"r²SCAN+rVV10": 2.35, "HSE06": 3.84}}}, "changes": {"from": "Hf0.5Zr0.5O2, stress-free", "the barrier to uniform reversal by the tetragonal structure, in meV per formula unit": {"r²SCAN+rVV10": -47.4, "r²SCAN": -43.6, "HSE06": -43.6, "methods_agree_on_the_sign": "yes"}, "the barrier to uniform reversal across the cation planes, in meV per formula unit": {"r²SCAN+rVV10": -10.3, "r²SCAN": -11.6, "PBEsol": -7.8, "LDA": -2.5, "HSE06": -12.2, "methods_agree_on_the_sign": "yes"}, "the barrier on the lowest free path found, in meV per formula unit": {"r²SCAN+rVV10": -47.8, "methods_agree_on_the_sign": "yes among these, but there is no value in r²SCAN, PBEsol and LDA", "note": "The two paths lead to different reversed states, by different routes, which the methods can rank differently."}, "the polarisation that reverses by the tetragonal structure, in μC/cm²": {"r²SCAN+rVV10": -14.1, "r²SCAN": -13.6, "PBEsol": -15.6, "LDA": -18.8, "methods_agree_on_the_sign": "yes"}, "the polarisation that reverses across the cation planes, in μC/cm²": {"r²SCAN+rVV10": 9.2, "r²SCAN": 8.7, "PBEsol": 11.0, "LDA": 15.4, "methods_agree_on_the_sign": "yes"}}, "r²SCAN+rVV10_structure_at_the_top_by_the_tetragonal_structure": {"cell_A": [[10.583, 0.0, 0.0], [0.0, 10.323, 0.0], [0.0, 0.0, 10.352]], "fractional_positions": {"Ce": "0.0070 0.0047 0.0111; 0.2423 0.5006 0.2604; 0.4942 0.2437 0.2603; 0.4985 0.5022 0.5165; 0.4956 0.7561 0.7634; 0.7475 0.4970 0.2615; 0.7519 0.4950 0.7628; 0.7513 0.7525 0.0130", "Hf": "0.0117 0.0050 0.5012; 0.9878 0.2453 0.7479; 0.0034 0.5027 0.5084; 0.9942 0.7458 0.2598; 0.2561 0.2467 0.5067; 0.2560 0.7512 0.5085; 0.4907 0.2416 0.7596; 0.5023 0.4980 0.0074; 0.4932 0.7450 0.2546; 0.7474 0.0024 0.7519; 0.7555 0.2443 0.0073; 0.7548 0.2352 0.5064", "Zr": "0.9932 0.2512 0.2579; 0.0072 0.5048 0.0030; 0.9922 0.7490 0.7528; 0.2448 0.0011 0.2554; 0.2356 0.0097 0.7530; 0.2575 0.2481 0.9980; 0.2354 0.5100 0.7562; 0.2573 0.7454 0.0089; 0.5085 0.0059 0.0071; 0.4994 0.9996 0.5085; 0.7452 0.0019 0.2626; 0.7576 0.7483 0.5063", "O": "0.1492 0.1370 0.1328; 0.1034 0.1327 0.3789; 0.1409 0.1400 0.6285; 0.1080 0.1455 0.8738; 0.0861 0.3890 0.1551; 0.1406 0.3816 0.4193; 0.0810 0.4014 0.6686; 0.1665 0.4010 0.9156; 0.1360 0.6394 0.1276; 0.1042 0.6359 0.3867; 0.1395 0.6404 0.6292; 0.1062 0.6359 0.8777; 0.0963 0.8886 0.1685; 0.1682 0.8969 0.4147; 0.0828 0.8982 0.6569; 0.1624 0.8884 0.8999; 0.3894 0.1029 0.1311; 0.3509 0.1166 0.3882; 0.3943 0.1244 0.6308; 0.3532 0.1179 0.8776; 0.3454 0.3596 0.1377; 0.3823 0.3681 0.3957; 0.3330 0.3644 0.6514; 0.4135 0.3588 0.8991; 0.3957 0.6160 0.1346; 0.3570 0.6333 0.3868; 0.3759 0.6240 0.6407; 0.3527 0.6132 0.8928; 0.3365 0.8503 0.1627; 0.4167 0.8647 0.3999; 0.3370 0.8771 0.6438; 0.4029 0.8665 0.9160; 0.6499 0.1266 0.1346; 0.6105 0.1167 0.3936; 0.6495 0.1409 0.6451; 0.5993 0.1390 0.8918; 0.5926 0.3860 0.1471; 0.6441 0.3651 0.4063; 0.5880 0.3831 0.6656; 0.6594 0.3853 0.9163; 0.6316 0.6326 0.1353; 0.6079 0.6329 0.3810; 0.6414 0.6379 0.6299; 0.6050 0.6234 0.8887; 0.5921 0.8854 0.1486; 0.6663 0.8800 0.3956; 0.5960 0.9002 0.6444; 0.6484 0.8945 0.8895; 0.8906 0.1275 0.1399; 0.8569 0.1171 0.3867; 0.8950 0.1076 0.6327; 0.8482 0.1272 0.8773; 0.8488 0.3659 0.1315; 0.8988 0.3701 0.3892; 0.8488 0.3534 0.6315; 0.9120 0.3662 0.8877; 0.8974 0.6225 0.1378; 0.8636 0.6244 0.3906; 0.8971 0.6190 0.6329; 0.8690 0.6205 0.8877; 0.8521 0.8718 0.1595; 0.9183 0.8635 0.4064; 0.8335 0.8561 0.6546; 0.9010 0.8710 0.8891"}}, "notes_on_the_results": {"doubts": ["r²SCAN+rVV10 found no saddle near the free path's top, which was only relaxed across PET-MAD's path, and wasn't relaxed in other functionals."]}, "run_times": ["tighter r²SCAN+rVV10 relaxations of the phases in our DFT code, 11 runs (96 atoms): 81 to 243 s each on 8 vCPUs (Intel Xeon).", "one route's r²SCAN+rVV10 relaxations and elastic bands in our DFT code, with starts and steps from PET-MAD, 3 runs (96 atoms): 519 to 1,190 s each on 8 vCPUs (AMD EPYC).", "a search for paths with PET-MAD, and its r²SCAN+rVV10 saddles in our DFT code, 2 runs (96 atoms): 590 to 831 s each on 16 vCPUs (AMD EPYC, Intel Xeon 6975P-C).", "r²SCAN+rVV10 single points in our DFT code, with a search for lower electronic states and Bader charges (96 atoms): 1,090 s on 16 vCPUs (Intel Xeon 6975P-C).", "the phases, bands and saddle relaxed again in r²SCAN, in our DFT code, with steps from PET-MAD (96 atoms): 969 s on 8 vCPUs (AMD EPYC).", "tighter r²SCAN relaxations of the phases in our DFT code (96 atoms): 181 s on 8 vCPUs (AMD EPYC).", "r²SCAN single points in our DFT code, with a search for lower electronic states (96 atoms): 574 s on 16 vCPUs (AMD EPYC 9755).", "the phases, bands and saddle relaxed again in PBEsol, in our DFT code, with steps from PET-MAD (96 atoms): 895 s on 8 vCPUs (AMD EPYC).", "tighter PBEsol relaxations of the phases in our DFT code (96 atoms): 207 s on 8 vCPUs (Intel Xeon).", "PBEsol single points in our DFT code, with a search for lower electronic states (96 atoms): 554 s on 16 vCPUs (Intel Xeon Platinum 8488C).", "the phases, bands and saddle relaxed again in LDA, in our DFT code, with steps from PET-MAD (96 atoms): 2,274 s on 8 vCPUs (Intel Xeon).", "tighter LDA relaxations of the phases in our DFT code (96 atoms): 395 s on 8 vCPUs (Intel Xeon).", "LDA single points in our DFT code, with a search for lower electronic states (96 atoms): 312 s on 16 vCPUs (AMD EPYC 9755).", "HSE06 single points in our DFT code, with a search for lower electronic states (96 atoms): 82 s on one H100.", "r²SCAN+rVV10 single points in our DFT code, with a search for lower electronic states and Berry phases (96 atoms): 1,827 s on 16 vCPUs (AMD EPYC).", "r²SCAN single points in our DFT code, with a search for lower electronic states and Berry phases (96 atoms): 895 s on 16 vCPUs (AMD EPYC).", "PBEsol single points in our DFT code, with a search for lower electronic states and Berry phases (96 atoms): 707 s on 16 vCPUs (Intel Xeon 6975P-C).", "LDA single points in our DFT code, with a search for lower electronic states and Berry phases (96 atoms): 651 s on 16 vCPUs (Intel Xeon 6975P-C).", "r²SCAN+rVV10 single points in our DFT code, with a search for lower electronic states, 2 runs (96 atoms): 164 s each on 16 vCPUs (Intel Xeon)."]}